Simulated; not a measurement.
{"formula": "LiCaYS3", "space_group": "C2/m", "property": "band gap", "method": {"name": "HSE06, without phonons or spin–orbit coupling, but for the values that name the coupling", "program": "dft", "known_error": "In our tests on 150 semiconductors to which it gave 1 to 4 eV, HSE06 missed the measured gap by 0.3 eV on average, and was up to about 1 eV too narrow in ionic ones."}, "notes": ["Coordinates of k are in the reciprocal axes of the conventional cell."], "values": {"band_gap_eV": 2.45, "gap_type": "indirect", "valence_top_at": "Γ", "conduction_bottom_at": "zone-boundary point k = (1, 0, 0)", "least_direct_gap_eV": 2.69, "least_direct_gap_at": "zone-boundary point k = (1, 0, 0)", "band_gap_with_spin_orbit_eV": 2.45}, "structure": {"cell": {"a": 16.785, "b": 3.868, "c": 8.095, "beta": 104.28}, "sites": [["Li", "4i", -0.0011, 0, 0.7], ["Ca", "4i", 0.3692, 0, 0.9359], ["Y", "4i", 0.3339, 0, 0.4063], ["S", "2a", 0, 0, 0], ["S", "2d", 0, 0.5, 0.5], ["S", "4i", 0.1664, 0, 0.352], ["S", "4i", 0.1766, 0, 0.8291]], "relaxed_in": "r²SCAN", "starting_structure": "a calculated one from the Open Quantum Materials Database"}, "ground_state": {"method": "r²SCAN", "program": "dft", "energy_above_hull_meV_per_atom": 40, "band_gap_eV": 1.92, "magnetic_order": "none"}, "notes_on_the_results": {"notes": ["Spin–orbit coupling doesn't change the gap in r²SCAN on this structure, and so is taken not to change HSE06's."]}, "run_times": {"this_property": ["HSE06 single point with band energies (12 atoms, 36 k-points, bands at 4 k-points): 18 s on 16 vCPUs (Intel Xeon).", "r²SCAN+SOC single point with band energies (12 atoms, 36 k-points, with a search for the band edges over many further k-points): 16 s on 16 vCPUs (Intel Xeon).", "Together these used 9.1 vCPU-minutes.", "Of these, the runs added for a study of the band edges with spin–orbit coupling (methods run: r²SCAN+SOC) used 4.3 vCPU-minutes.", "A calculation may also rest on runs that weren't added for it."]}}